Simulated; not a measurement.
{"formula": "NiPd4AlP", "space_group": "P4/mmm", "property": "relaxed structure and formation energy", "method": {"name": "r²SCAN", "program": "dft", "known_error": "On alloys and other crystals with few anions or none in our tests, it missed measured formation enthalpies by 0.05 eV per atom and volumes by 1.5% on average. Its competing phases and elements may have used any of our builds. Put on one zero, their energies agreed within 0.13 meV per atom in nine of ten, but about one magnetic run in fifty ended in another state."}, "notes": ["A learned potential took the relaxation's first steps, and DFT finished it. No distortion of lower symmetry was looked for, except any that an order of spins or orbitals brings, so the crystal may be unstable against one.", "The hull is built from a list of measured and predicted phases of these elements, in the same method. Most of those were relaxed by a learned potential and then loosely by DFT, which in a few left the potential's cell as it was.", "In our tests the cohesive energies of 22 transition metals missed by 0.4 eV per atom on average, and a compound carries its elements' errors in proportion.", "The states at the Fermi level are averaged over about 0.1 eV.", "Our list of phases has no other structure of this formula, so none was compared."], "values": {"formation_energy_eV_per_atom": -0.588, "energy_above_hull_meV_per_atom": 67, "cohesive_energy_eV_per_atom": 4.59, "band_gap_eV": 0.0, "states_at_fermi_level_per_eV_per_atom": 0.14, "unenhanced_sommerfeld_coefficient_mJ_per_K2_per_mol_of_atoms": 0.33, "density_g_per_cm3": 9.17, "volume_Å3_per_atom": 14.03, "magnetic_order": "none", "dimensions_of_bonding": 3, "is_polar": false, "nearest_neighbours_Å": {"Pd–P": 2.43, "Ni–Pd": 2.65, "Pd–Al": 2.65}, "neighbours": {"Ni": "8 Pd at 2.65 Å and 4 Al at 2.74 Å [cuboctahedron]", "Pd": "2 P at 2.43 Å, 2 Ni at 2.65 Å, 2 Al at 2.65 Å and 5 Pd (4 at 2.74 and 1 at 2.91 Å)", "Al": "8 Pd at 2.65 Å and 4 Ni at 2.74 Å [cuboctahedron]", "P": "8 Pd at 2.43 Å [PPd₈ cube]"}, "shortest_distances_of_other_pairs_Å": {"Ni–Ni": 3.88, "Al–Al": 3.88}, "lowest_mixture_of_other_formulas": [{"formula": "Pd5AlP", "space_group": "P4/mmm", "share_of_atoms": 0.5, "formation_energy_eV_per_atom": -0.677, "structure_is_by_analogy": true}, {"formula": "Ni2PdP", "space_group": "Cmcm", "share_of_atoms": 0.286, "formation_energy_eV_per_atom": -0.487, "structure_is_from": "the Materials Project"}, {"formula": "Pd2Al", "space_group": "Pnma", "share_of_atoms": 0.214, "formation_energy_eV_per_atom": -0.828, "structure_is_from": "the Materials Project"}], "energy_above_that_mixture_meV_per_atom": 67}, "structure": {"cell": {"a": 3.882, "c": 6.518}, "sites": [["Ni", "1a", 0, 0, 0], ["Pd", "4i", 0, 0.5, 0.2768], ["Al", "1c", 0.5, 0.5, 0], ["P", "1b", 0, 0, 0.5]], "relaxed_in": "r²SCAN", "before_relaxation": {"source": "a calculated one from the Open Quantum Materials Database", "space_group": "P4/mmm", "cell": {"a": 3.906, "c": 6.584}, "sites": [["Ni", "1a", 0, 0, 0], ["Pd", "4i", 0, 0.5, 0.2781], ["Al", "1c", 0.5, 0.5, 0], ["P", "1b", 0, 0, 0.5]]}}, "notes_on_the_results": {"notes": ["The formation energy is relative to ferromagnetic fcc Ni, fcc Pd (ferromagnetic in r²SCAN, unlike the real metal; the moments lower that metal by about 10 meV per Pd atom), fcc Al and black P (measured enthalpies usually start from red P or else from white P, which lies higher).", "No lower state came from starting with parallel or opposed spins.", "Its electrons could fill whole bands, but these overlap the next by at least 1.62 eV."]}, "run_times": {"relaxation_and_ground_state": ["The learned potential PET-OMat, first guess at the structure, which DFT may not use (7 atoms): 10 s on 4 vCPUs (AMD EPYC).", "r²SCAN single point, 11 runs: from 8 s (7 atoms, 400 k-points, light settings) to 22 s (14 atoms, 196 k-points, spin-polarised, light settings) on 4 vCPUs, summing to 2.5 min.", "r²SCAN single point (14 atoms, 192 k-points, spin-polarised, light settings): 12 s on 16 vCPUs (AMD EPYC).", "r²SCAN relaxation (7 atoms, 384 k-points, 5 steps): 12 s on 4 vCPUs (AMD EPYC).", "r²SCAN relaxation (7 atoms, 968 k-points, 4 steps): 7 s on 16 vCPUs (AMD EPYC).", "r²SCAN single point with band energies (7 atoms, 432 k-points, bands at 209 k-points): 19 s on 4 vCPUs (Intel Xeon).", "Together these used 18 vCPU-minutes."]}}